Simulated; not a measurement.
{"formula": "NaCr(SO4)2", "space_group": "C2/m", "property": "refractive index and optical absorption", "method": {"name": "r²SCAN+U by independent particles, moved to HSE06's gap, without excitons, local fields, phonons or spin–orbit coupling", "program": "dft", "known_error": "We have no test on magnets, and in our tests on 54 other crystals with direct gaps over 1.2 eV, it missed the refractive index measured below the gap by 3% on average."}, "notes": ["In a magnet one shift for all transitions is crude, and those within an ion's own shell, which colour many such crystals, are missing.", "The onsets share the error of HSE06's gap. In our tests on 44 magnetic insulators of 3d metals, HSE06 missed the measured gap, mostly an edge of absorption, by 0.7 eV on average, and was usually too wide.", "The remaining notes are on the crystal's structure and ground state.", "In our tests on oxides, the gap in r²SCAN with a U missed measured ones by 0.5 eV on average, and was about as often too wide as too narrow.", "r²SCAN+U can choose the wrong magnetic order, or give one to a crystal that really has none."], "structure": {"cell": {"a": 7.952, "b": 5.152, "c": 7.058, "beta": 91.7}, "sites": [["Na", "2a", 0, 0, 0], ["Cr", "2c", 0, 0, 0.5], ["S", "4i", 0.3613, 0, 0.7184], ["O", "4i", 0.2423, 0, 0.5536], ["O", "4i", 0.2843, 0, 0.9003], ["O", "8j", 0.0284, 0.265, 0.2975]], "relaxed_in": "r²SCAN+U (U = 1 eV on Cr)", "starting_structure": "a calculated one from the Materials Project"}, "values": {"refractive_index_at_long_wavelengths": 1.67, "electronic_permittivity": 2.8, "refractive_index_at_589_nm": 1.69, "refractive_index_at_589_nm_by_polarisation": {"at 26° from a": 1.68, "at 9° from b": 1.7, "at 25° from c": 1.7}, "birefringence_at_long_wavelengths": 0.017, "birefringence_at_589_nm": 0.018, "abbe_number": 46, "onset_of_direct_absorption_at_1_per_μm_eV": 5.01, "onset_above_band_gap_eV": 0.11, "onset_of_direct_absorption_at_10_per_μm_eV": 5.65, "direct_absorption_at_589_nm_per_μm": 0, "efficiency_of_an_ideal_solar_cell_0.5_μm_thick_by_direct_absorption_percent": 0.0}, "ground_state": {"method": "r²SCAN+U", "program": "dft", "energy_above_hull_meV_per_atom": 0, "magnetic_order": "antiferromagnetic"}, "notes_on_the_results": {"notes": ["Every transition is moved up by 1.56 eV, which makes the least direct gap 4.96 eV, as in HSE06. The band gap in HSE06 is 4.90 eV, and without phonons nothing is absorbed between the two.", "The transition across r²SCAN+U's least direct gap is forbidden or nearly so: its Kane energy 2|p|²/m is under 0.01 eV. No transition at that point up to 3.0 eV higher has a mean Kane energy of 1 eV.", "Some polarisation reaches 1 per μm at 4.96 eV, and at 5.56 eV all of them do, a spread of 0.59 eV. The first polarisation lies at 26° from b and the last at 46° from a, 80° apart. In between, the strongest absorption falls back to 0.84 per μm, at 5.41 eV.", "Up to 12 eV, the mean ε₂, smoothed by 0.1 eV, has peaks of 2.3 at 6.2 eV, 2.6 at 7.6 eV and 1.5 at 9.1 eV."]}, "run_times": {"this_property": ["HSE06 single point with band energies (24 atoms, 24 k-points, bands at 6 k-points, spin-polarised): 51 s on 16 vCPUs (Intel Xeon).", "r²SCAN+U single point with independent-particle optics (24 atoms, 144 k-points, 72-point k-mesh for the optics, 159 bands, k·p interpolation between the k-points, spin-polarised): 2.0 min on 16 vCPUs (Intel Xeon).", "r²SCAN+U single point with independent-particle optics (24 atoms, 144 k-points, 1 k-point for the optics, 46 empty bands, spin-polarised): 51 s on 16 vCPUs (Intel Xeon).", "Together these used 59 vCPU-minutes."]}}